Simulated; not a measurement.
{"formula": "C22H24N4O10", "space_group": "P-1", "property": "relaxed structure and formation energy", "method": {"name": "r²SCAN+rVV10", "program": "dft", "known_error": "On molecular and organic crystals with hydrogen in our tests, none with a Hubbard U, it put 14 formation energies 0.1 eV per atom below their measured enthalpies, and made volumes 5% too small, on average. Its competing phases and elements may have used any of our builds. Put on one zero, their energies agreed within 0.13 meV per atom in nine of ten, but about one magnetic run in fifty ended in another state."}, "notes": ["The hull is built from a list of measured and predicted phases of these elements, in the same method. Most of those were relaxed by a learned potential and then loosely by DFT, which in a few left the potential's cell as it was.", "The formation energy leaves out zero-point energy, which matters with so much hydrogen.", "The cohesive energy is relative to free atoms, and not to free molecules.", "An organic compound can lie far above the hull and still keep, since its bonds change only over high barriers.", "The groups are judged by their atoms' distances, and leave out bonds to metals.", "A label such as C1 counts that element's sites, in the structure's order.", "The formation energy is relative to graphite, H₂ molecules, O₂ molecules and N₂ molecules.", "Our list of phases has no other structure of this formula, so none was compared.", "In a crystal of molecules, the gap in r²SCAN+rVV10 was typically 35 to 45% narrower than by G₀W₀ in our tests."], "values": {"formation_energy_eV_per_atom": -0.382, "energy_above_hull_meV_per_atom": 209, "cohesive_energy_eV_per_atom": 4.94, "band_gap_eV": 2.04, "gap_is_direct": false, "least_direct_gap_eV": 2.13, "density_g_per_cm3": 1.53, "volume_Å3_per_atom": 9.11, "magnetic_order": "none", "covalent_groups_of_non_metals_per_formula_unit": {"C3H7NO": 2, "C16H10N2O8": 1}, "dimensions_of_bonding": 0, "is_polar": false, "nearest_neighbours_Å": {"H–O": 0.99, "C–H": 1.08, "C–O": 1.22, "N–N": 1.26, "C–N": 1.32, "C–C": 1.39}, "neighbours": {"C1 and C4": "3 H at 1.09 Å and 1 N at 1.45 Å", "C2": "1 H at 1.10 Å, 1 O at 1.25 Å and 1 N at 1.32 Å (O–C–N 124°)", "C3": "2 C at 1.39 and 1.40 Å and 1 N at 1.41 Å", "C5 and C6": "2 O at 1.22 to 1.33 Å (122 to 124° apart) and 1 C at 1.49 Å", "C7, C8 and C9": "1 H at 1.08 Å and 2 C at 1.39 to 1.40 Å (C–C–C 119 to 120°)", "C10 and C11": "3 C at 1.39 to 1.49 Å", "H1, H2, H3, H5, H6, H7, H8, H10, H11 and H12": "1 C at 1.08 to 1.10 Å", "H4": "1 O at 0.99 Å, facing 1 O at 1.67 Å (O–H···O 162°)", "H9": "1 O at 1.04 Å, facing 1 O at 1.46 Å (O–H···O 173°)", "O1 and O5": "1 H at 0.99 to 1.04 Å and 1 C at 1.31 to 1.33 Å", "O2, O3 and O4": "1 C at 1.22 to 1.25 Å", "N1": "1 N at 1.26 Å and 1 C at 1.41 Å (N–N–C 114°)", "N2": "3 C (1 at 1.32 and 2 at 1.45 Å)"}, "lowest_mixture_of_other_formulas": [{"formula": "(NH4)2CO3·H2O", "space_group": "Pnma", "share_of_atoms": 0.567, "formation_energy_eV_per_atom": -0.855, "structure_is_from": "OQMD"}, {"formula": "C", "share_of_atoms": 0.333}, {"formula": "H2O", "space_group": "R-3", "share_of_atoms": 0.1, "formation_energy_eV_per_atom": -1.067, "structure_is_from": "the Materials Project"}], "energy_above_that_mixture_meV_per_atom": 209}, "structure": {"cell": {"a": 6.343, "b": 6.691, "c": 13.112, "alpha": 83.9, "beta": 87.13, "gamma": 81.35}, "sites": [["C", "2i", -0.0125, 0.1522, 0.1672], ["C", "2i", 0.0359, 0.2585, 0.9864], ["C", "2i", 0.2454, 0.8662, 0.4601], ["C", "2i", 0.3236, 0.7136, 0.9397], ["C", "2i", 0.3357, 0.2829, 0.7442], ["C", "2i", 0.3118, 0.3533, 0.3621], ["C", "2i", 0.3298, 0.3096, 0.5538], ["C", "2i", 0.3426, 0.8338, 0.3644], ["C", "2i", 0.3583, 0.804, 0.5496], ["C", "2i", 0.4296, 0.2833, 0.4579], ["C", "2i", 0.4439, 0.2524, 0.6428], ["H", "2i", 0.0472, 1.0033, 0.8147], ["H", "2i", 0.044, 0.6772, 0.0846], ["H", "2i", 0.0918, 0.7548, 0.7747], ["H", "2i", 0.0294, 0.4845, 0.3205], ["H", "2i", 0.1589, 0.1536, 0.1665], ["H", "2i", 0.1645, 0.3768, 0.5584], ["H", "2i", 0.2513, 0.8787, 0.2961], ["H", "2i", 0.2811, 0.8247, 0.6239], ["H", "2i", 0.3557, 0.2179, 0.8903], ["H", "2i", 0.3612, 0.6537, 0.0181], ["H", "2i", 0.3849, 0.6011, 0.8871], ["H", "2i", 0.4, 0.8484, 0.9192], ["O", "2i", 0.1061, 0.4155, 0.3818], ["O", "2i", 0.1516, 0.3717, 0.7542], ["O", "2i", 0.2339, 0.2127, 0.988], ["O", "2i", 0.395, 0.355, 0.2765], ["O", "2i", 0.449, 0.2031, 0.8228], ["N", "2i", 0.0332, 0.9653, 0.4586], ["N", "2i", 0.0938, 0.7642, 0.9322]], "relaxed_in": "r²SCAN+rVV10", "before_relaxation": {"source": "a measured one from the Crystallography Open Database", "space_group": "P-1", "cell": {"a": 6.293, "b": 7.211, "c": 13.653, "alpha": 80.94, "beta": 85.3, "gamma": 81.72}, "sites": [["C", "2i", 0.0021, 0.1873, 0.1616], ["C", "2i", 0.0328, 0.2465, 0.9833], ["C", "2i", 0.2496, 0.8753, 0.4612], ["C", "2i", 0.3209, 0.7112, 0.9341], ["C", "2i", 0.3253, 0.2634, 0.7369], ["C", "2i", 0.3248, 0.3644, 0.3658], ["C", "2i", 0.3321, 0.3072, 0.5518], ["C", "2i", 0.3515, 0.8514, 0.3685], ["C", "2i", 0.355, 0.8038, 0.5478], ["C", "2i", 0.4357, 0.287, 0.459], ["C", "2i", 0.4387, 0.2393, 0.6383], ["H", "2i", 0.0311, 0.9367, 0.8106], ["H", "2i", 0.0338, 0.7177, 0.0764], ["H", "2i", 0.0573, 0.7237, 0.7948], ["H", "2i", 0.0702, 0.488, 0.3321], ["H", "2i", 0.1554, 0.1852, 0.1536], ["H", "2i", 0.1909, 0.3664, 0.5558], ["H", "2i", 0.2787, 0.8963, 0.3111], ["H", "2i", 0.2856, 0.817, 0.6097], ["H", "2i", 0.3628, 0.1957, 0.8643], ["H", "2i", 0.3633, 0.6806, 0.0013], ["H", "2i", 0.3663, 0.6047, 0.8997], ["H", "2i", 0.3867, 0.8183, 0.9012], ["O", "2i", 0.1225, 0.4372, 0.3843], ["O", "2i", 0.1425, 0.3456, 0.7464], ["O", "2i", 0.2304, 0.2054, 0.9794], ["O", "2i", 0.4084, 0.3631, 0.2839], ["O", "2i", 0.4368, 0.1852, 0.8126], ["N", "2i", 0.0363, 0.977, 0.459], ["N", "2i", 0.0893, 0.7567, 0.9342]]}}, "measured": ["The calculation began from the structure of COD 2219977 (Zhang and Qu, Acta Crystallographica E, 2008, doi:10.1107/S1600536808032819)."], "notes_on_the_results": {"notes": ["DFT reaches this structure both by itself and after a learned potential has taken the relaxation's first steps. No distortion of lower symmetry was looked for, except any that an order of spins or orbitals brings, so the crystal may be unstable against one.", "Its volume ends 10% smaller and its cell's b ends 7% shorter than in the measured structure from which it began. The calculation leaves out thermal and zero-point expansion.", "The strongest bonds, judged by their lengths, form separate C₁₆H₁₀O₈N₂ and C₃H₇ON groups, and the shortest contact between those is H–O at 1.46 Å. Between atoms other than H it is O–O at 2.50 Å.", "No moments survive from a start with parallel spins.", "The band gap is indirect, from a point near k = (0.2, −0.2, 0.17) to the zone-boundary point k = (0.5, 0, 0.5). The least direct gap lies at a point near k = (0.41, −0.08, 0.5). Here k is in the reciprocal axes of the conventional cell."]}, "run_times": {"relaxation_and_ground_state": ["The learned potential PET-MAD, first guess at the structure, which DFT may not use (60 atoms): 66 s on 4 vCPUs (AMD EPYC).", "r²SCAN+rVV10 single point, 2 runs (60 atoms, 18 k-points, spin-polarised): 19 s each on 16 vCPUs.", "r²SCAN+rVV10 relaxation, 5 runs (60 atoms): from 10 s (12 k-points, 2 steps) to 55 s (96 k-points, 2 steps) on 16 vCPUs, summing to 2.6 min.", "r²SCAN+rVV10 single point with band energies, 3 runs (60 atoms, 18 k-points): from 18 s (bands at 30 k-points) to 52 s (bands at 83 k-points) on 16 vCPUs (Intel Xeon), summing to 94 s.", "Together these used 81 vCPU-minutes."]}}